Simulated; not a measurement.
{"formula": "Ba2BiTaO6", "space_group": "Fm-3m", "property": "spin–orbit splittings at the band edges", "method": {"name": "r²SCAN with spin–orbit coupling", "program": "dft", "known_error": "In our tests on 11 semiconductors with no atom heavier than tellurium, r²SCAN's split-off energies were typically 5% under the measured ones (in Carrier and Wei, arXiv:cond-mat/0403409), while its gaps are usually too narrow, and its spin splittings have had only one test against measurement (Sakano et al., arXiv:1205.3005)."}, "notes": ["The bands, and so the gap, were made self-consistent with spin–orbit coupling, with no atom moved.", "The crystal has an inversion, which with time reversal keeps every level twofold, so no band's spins are split.", "The remaining notes are on the crystal's structure and ground state.", "A real form can lie above another if it is made at high pressure or temperature. DFT can also misrank two forms, as r²SCAN puts rutile above anatase, and hcp Co above bcc.", "With spin–orbit coupling a gap in r²SCAN is usually too narrow, so it needn't be nearer the real one than the gap without."], "caution": "The crystal's structure or ground state is in some doubt; see the notes after the results.", "structure": {"cell": {"a": 8.605}, "sites": [["Ba", "8c", 0.25, 0.25, 0.25], ["Bi", "4a", 0, 0, 0], ["Ta", "4b", 0.5, 0.5, 0.5], ["O", "24e", 0.2692, 0, 0]], "relaxed_in": "r²SCAN", "starting_structure": "a calculated one from the Materials Project"}, "values": {"r²SCAN_gap_without_the_coupling_eV": 3.0, "r²SCAN_gap_with_the_coupling_eV": 2.31, "valence_top_at": "L", "conduction_bottom_at": "L", "valence_spin_splitting_meV": 0, "valence_spin_splitting_coefficient_α_eV_Å": 0, "conduction_spin_splitting_meV": 0, "conduction_spin_splitting_coefficient_α_eV_Å": 0}, "measured": ["Measured on Ba2TaBiO6 (R-3): band gap 3.2 eV (film, 40 nm, optical absorption)."], "ground_state": {"method": "r²SCAN", "program": "dft", "energy_above_hull_meV_per_atom": 25, "magnetic_order": "none"}, "notes_on_the_results": {"notes": ["Without the coupling, the conduction edge at L has three levels within 198 meV. With it, the second pair of levels there lies 948 meV higher than the first, and the third 1.05 eV higher. The closest fit to one threefold level has a split-off energy of 984 meV. That doesn't count as a value, since without the coupling another level lies 1.55 eV higher, and the coupling here may be strong enough to mingle the two.", "Without the coupling, the valence edge isn't a threefold level that lies clear of the other bands, so it gets no split-off energy.", "The remaining notes are on the crystal's structure and ground state.", "Another structure of this formula, one from the Materials Project in space group C2/m, lies 15 meV per atom below the crystal.", "Without spin–orbit coupling, a wide gap in r²SCAN of an oxide of Bi is typically within about 10% of the measured edge of absorption."]}, "run_times": {"this_property": ["r²SCAN+SOC single point with band energies (10 atoms, 4×4×4 k-mesh, with a search for the band edges over many further k-points): 7 s on 16 vCPUs (AMD EPYC)."]}}